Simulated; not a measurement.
{"step": "Al(CH3)2F* → Al(CH3)2* + F*", "face": "Mo(321)", "about": "Part of a network of reactions for the thermal atomic layer deposition of Mo on itself. The slab was cut from the crystal at rev-vdW-DF2's lattice (a = 3.149 Å), and is 8.2 Å thick, with its lowest 45% of atoms held. It has narrow (110) terraces, between close-packed steps. In rev-vdW-DF2's tests of this slab with Cl, CO and an adatom, a finer k-mesh than the energies' moved an energy of adsorption by up to 0.02 eV (0.9%), a wider cell (where the site was the same) by 0.010 eV (0.5%), and more held layers by 0.007 eV (0.4%), where the percentages are of those energies' mean size.", "method": "Plane-wave PAW DFT in our DFT code. rev-vdW-DF2 made the structures and vibrations, from starts that learned potentials proposed, and r²SCAN+rVV10, optB88-vdW and RPBE are single points on those structures. optB88-vdW is close kin to rev-vdW-DF2, so their agreement shows little, and RPBE has no dispersion, so it binds large fragments too weakly. A star marks what is adsorbed. Each fragment is alone in its cell on a clean face, where a film that grows is crowded and rough. Energies are electronic, with no zero-point energy unless they say so. The slab is Mo66, with its lowest 30 atoms held, in a cell of 1.11 nm² by 25 Å, with a dipole correction. Its k-mesh is 2×2 shifted for structures and 3×3 for energies, which are extrapolated from a Gaussian smearing of 0.2 eV. Each energy had a search for lower electronic states. rev-vdW-DF2's also tested for a magnet, and the other methods have spin only where it found one. Wavenumbers are with the slab held still, so by the reduced mass the stretch of a bond to one of its atoms is too low, by up to about half where that atom is much the lighter. Reactants and products are each at their lowest found, and apart, from runs that aren't among those timed here. Free molecules and solids were relaxed in rev-vdW-DF2 too, in cells and meshes of their own, and each method has one cutoff for them and the slab. Atoms count as bonded within 1.22 times the sum of their covalent radii plus 0.1 Å, and hollows of different stacking aren't told apart.", "search": "The learned potential PET-MAD began 18 scans and 40 guesses with the bonds half made, and refined the lowest, which it also tried at 24 other places. Another learned potential climbed from 32 copies of the lowest tops. DFT tried 4 of the lowest paths, and a lower one may exist. Moves between sites and conformers are taken to be faster than the step. One calculator jumped between all these structures, which is the likely cause of any warning on its trajectory's energy.", "known_errors": ["Against 15 barriers of small molecules on Ru, Rh, Ir and NiAl, derived from measurements (three are those of functionals that match molecular beams, one of them RPBE), the mean absolute error was 0.41 eV (46% of the mean size) in rev-vdW-DF2, 0.50 (55%) in r²SCAN+rVV10, 0.35 (39%) in optB88-vdW and 0.16 (18%) in RPBE. On average rev-vdW-DF2 put the 7 from the gas 0.56 eV (77%) too low, the 5 splittings on the surface 0.29 eV (31%) too low and the 3 recombinations 0.28 eV (22%) too high. In rev-vdW-DF2, 29 differences between them of over 0.2 eV (0.87 on average) were 58% off, and 86% had the right sign. So rev-vdW-DF2 missed our pass mark (0.2 eV and 25%, with differences under 50% off and 85% right in sign). RPBE met it. Trends between faces are barely tested. No measured case had a halogen, a precursor or a large ligand, or was on Mo or a silicide.", "In all 26 whole reactions that were checked against tabulated enthalpies (of metal halides, carbonyls and RuO₄), all four methods put the way from the gaseous precursor to the film too far uphill, by a mean 1.6 to 1.9 eV a molecule (47% to 57% of the mean size). Their spread doesn't show this error, and how it's shared among the steps is unknown.", "A random 162 steps were searched again on PET-MAD alone, about three times as hard and from another seed. In rev-vdW-DF2 its top was over 0.1 eV lower (about 14% of a typical barrier) in 24, and that much higher in 11. Only 10 of the lower ones were converged saddles that lead to the products, and those were at most 0.5 eV lower.", "As a test of the program alone, VASP made r²SCAN+rVV10 single points on the same structures for 1099 steps of smaller fragments without spin. Its barriers differed from our DFT code's by a mean 0.004 eV (0.6% of their mean size), and by at most 0.03."], "outcome": "The top is a saddle that was converged on DFT's forces, with a negative curvature along its mode. DFT relaxations from its two sides gave the structures before and after it. Those could stop at 0.05 eV/Å, so either may be a shelf and no true minimum.", "top_above_the_reactants_eV": {"rev-vdW-DF2": 0.17, "r²SCAN+rVV10": 0.24, "optB88-vdW": 0.17, "RPBE": 0.02, "range": "0.22 eV, 147% of their mean size (0.07 eV without RPBE)"}, "top_above_the_free_molecule_eV": {"rev-vdW-DF2": -2.22, "r²SCAN+rVV10": -2.59, "optB88-vdW": -2.14, "RPBE": -1.28, "range": "1.31 eV, 64% of their mean size (0.45 eV without RPBE)", "signs": "agree"}, "reaction_energy_eV": {"rev-vdW-DF2": -0.28, "r²SCAN+rVV10": -0.28, "optB88-vdW": -0.26, "RPBE": -0.46, "range": "0.20 eV, 62% of their mean size (0.02 eV without RPBE)", "signs": "agree"}, "rates": {"about": "By transition-state theory, at kT/h over the highest in free energy of the top and the two sides, with no tunnelling, diffusion or count of equivalent paths. Where two fragments meet, a constant is per site, and is to be multiplied by both coverages. The adsorbate's atoms vibrate harmonically on a rigid slab, with imaginary modes and those under 50 cm⁻¹ raised to that, which understates the entropy of what is loosely bound.", "°C": [200, 300, 400], "forward": {"rev-vdW-DF2_zero_point_change_to_the_top_eV": 0.0, "rev-vdW-DF2_prefactor_over_the_top_at_300_°C_per_s": "1.8e+13", "log10_rate_constant_per_s": {"rev-vdW-DF2": [11.5, 11.8, 12.0], "r²SCAN+rVV10": [10.7, 11.2, 11.5], "optB88-vdW": [11.4, 11.8, 12.0], "RPBE": [13.0, 13.1, 13.1], "range": [2.3, 1.9, 1.6], "range_without_RPBE": [0.8, 0.6, 0.5]}}, "backward": {"rev-vdW-DF2_zero_point_change_to_the_top_eV": 0.01, "rev-vdW-DF2_prefactor_over_the_top_at_300_°C_per_s": "1.1e+12", "log10_rate_constant_per_s": {"rev-vdW-DF2": [7.3, 8.1, 8.7], "r²SCAN+rVV10": [6.4, 7.4, 8.1], "optB88-vdW": [7.4, 8.2, 8.8], "RPBE": [6.9, 7.8, 8.4], "range": [1.0, 0.8, 0.7], "range_without_RPBE": [1.0, 0.8, 0.7]}}, "from_the_gas": {"about": "Of an ideal gas that is trapped at every collision, and then either leaves or takes this step, on 15 sites a nm².", "collisions_per_site_and_s_at_10_Pa": [9300.0, 8400.0, 7800.0], "log10_chance_per_collision": {"rev-vdW-DF2": [0.0, 0.0, 0.0], "r²SCAN+rVV10": [0.0, 0.0, 0.0], "optB88-vdW": [0.0, 0.0, 0.0], "RPBE": [0.0, 0.0, 0.0], "range": [0.0, 0.0, 0.0], "range_without_RPBE": [0.0, 0.0, 0.0]}}}, "in_rev-vdW-DF2": {"apart": {"Al(CH3)2F*": "Al to 5 Mo; C to 1 Mo; F to 1 Mo", "Al(CH3)2*": "Al to 6 Mo; C to 1 Mo", "F*": "F to 2 Mo"}, "along_the_path": {"before": {"eV_against_the_top_on_the_structures_mesh": -0.16, "parting_Al1–F10_Å": 1.86, "bonded": "Al to 4 Mo; C to 1 Mo; F to 1 Mo"}, "top": {"eV_against_the_top_on_the_structures_mesh": 0.0, "parting_Al1–F10_Å": 2.45, "bonded": "Al to 6 Mo; C to 1 Mo; F to 1 Mo"}, "after": {"eV_against_the_top_on_the_structures_mesh": -0.47, "parting_Al1–F10_Å": 3.92, "bonded": "Al to 6 Mo; C to 1 Mo; F to 2 Mo"}}, "at_the_top": {"bonds_to_the_slab_Å": {"Al1–Mo(s)": [2.72, 2.72, 2.95, 3.04, 3.26, 3.3], "C6–Mo(s)": [2.27], "F10–Mo(s)": [1.97]}, "own_bonds_Å": {"Al1–C2": 1.98, "Al1–C6": 2.23}, "bader_charge_e": -0.41, "bader_charges_e": {"Al1": 1.61, "C2": -0.7, "C6": -0.66, "F10": -0.72}, "work_function_eV": {"clean": 4.45, "with_it": 4.47}, "d_band_centre_of_the_bonded_atoms_when_clean_eV": -0.2, "largest_move_of_a_slab_atom_Å": 0.14, "wavenumbers_cm-1": "139i 69 93 101 107 134 155 183 206 240 298 412 465 587 598 617 641 663 1162 1194 1325 1379 1386 1397 2738 2910 2954 2987 2995 3007", "structure_Å": "Al1 0.00 0.00 1.15; C2 0.74 1.10 2.63; H3 1.84 1.13 2.60; H4 0.43 0.71 3.61; H5 0.37 2.14 2.54; C6 -0.31 -1.89 2.28; H7 -0.83 -1.27 3.02; H8 -0.94 -2.83 2.26; H9 0.68 -2.17 2.67; F10 -2.31 0.19 1.94; Mo(s) 1.26 -1.58 -1.40; Mo(s) -0.77 0.28 -1.44; Mo(s) 0.21 2.71 -0.73; Mo(s) 2.22 0.84 -0.74; Mo(s) -2.72 -0.45 0.12; Mo(s) -0.70 -2.40 0.09"}}, "notes": ["No barrier was sought between the gas and its adsorbed state."], "run_times": ["a search for a fragment's poses with the learned potential PET-MAD (76 atoms): 693 s on 16 vCPUs (Intel Xeon).", "a search for a step's saddles with the learned potential PET-MAD (76 atoms): 882 s on 16 vCPUs (AMD EPYC).", "rev-vdW-DF2 search for a saddle and its ends in our DFT code, with the learned potential PET-MAD choosing the steps, 2 runs (76 atoms): 1,251 to 1,639 s each on 16 vCPUs (AMD EPYC, Intel Xeon).", "rev-vdW-DF2 relaxation of a slab in our DFT code (66 atoms): 29 s on 16 vCPUs (AMD EPYC).", "rev-vdW-DF2 single point on a slab in our DFT code, with a search for lower electronic states, 3 runs (66 to 76 atoms): 16 to 1,330 s each on 16 vCPUs (AMD EPYC, Intel Xeon).", "r²SCAN+rVV10 single point on a slab in our DFT code, with a search for lower electronic states, 2 runs (66 to 76 atoms): 117 to 546 s each on 16 vCPUs (AMD EPYC, Intel Xeon).", "optB88-vdW single point on a slab in our DFT code, with a search for lower electronic states, 2 runs (66 to 76 atoms): 36 to 62 s each on 16 vCPUs (AMD EPYC).", "RPBE single point on a slab in our DFT code, with a search for lower electronic states, 2 runs (66 to 76 atoms): 34 to 66 s each on 16 vCPUs (AMD EPYC).", "searches for saddles and their ends with a learned potential, and not DFT (76 atoms): 18 s on one shared H100.", "rev-vdW-DF2 force constants of an adsorbate by finite differences in our DFT code, 2 runs (76 atoms): 436 to 553 s each on 16 vCPUs (AMD EPYC)."]}